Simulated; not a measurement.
{"formula": "Ba2YCu3O7", "space_group": "Pmmm", "property": "sound speeds, the Debye temperature, and rough estimates of the thermal conductivity", "method": {"name": "Christoffel's equation for sound, starting from the crystal as relaxed in optB86b-vdW", "program": "VASP 6.6.1", "run_in": "optB86b-vdW", "by_quantity": ["Debye temperature, longitudinal speed of sound, transverse speed of sound: optB86b-vdW, from the elastic constants"], "in_general": "The elastic constants, from strained cells in the ground state's own method, give the speeds and the Debye temperature. Cahill's model gives the conductivity of a glass, and Slack's formula a rough one for the crystal, with no scattering calculated and the anharmonicity guessed from Poisson's ratio. In our test on 51 measured crystals, with r²SCAN's elastic constants, Slack's was typically off by a factor of 2.6, either way. The ground state's own program gives the stresses. Our own scripts fit the elastic constants to them, and apply the published formulas."}, "values": {"longitudinal_sound_speed_of_a_polycrystal_in_km/s": 5.66, "shear_sound_speed_of_a_polycrystal_in_km/s": 3.07, "Debye_mean_of_the_sound_speeds_in_km/s": 3.4, "highest_sound_speed_in_any_direction_in_km/s": 6.47, "lowest_sound_speed_in_any_direction_in_km/s": 2.66, "acoustic_impedance_of_a_polycrystal_in_MRayl": 36.4, "Debye_temperature_from_the_elastic_constants_in_K": 428, "least_lattice_thermal_conductivity_at_300_K_by_Cahill's_model_in_W/(m_K)": 1.02, "lattice_thermal_conductivity_at_300_K_by_Slack's_formula_in_W/(m_K)": null}, "structure": {"cell": {"a": 3.808, "b": 3.898, "c": 11.595}, "sites": [["Ba", "2q", 0, 0, 0.3187], ["Y", "1a", 0, 0, 0], ["Cu", "1h", 0.5, 0.5, 0.5], ["Cu", "2t", 0.5, 0.5, 0.1475], ["O", "1d", 0.5, 0, 0.5], ["O", "2r", 0, 0.5, 0.1213], ["O", "2s", 0.5, 0, 0.1229], ["O", "2t", 0.5, 0.5, 0.3384]], "relaxed_in": "optB86b-vdW", "starting_structure": "a measured one from the Crystallography Open Database"}, "notes_on_the_results": {"notes": ["Sound, from the elastic constants by VASP's optB86b-vdW: in a polycrystal 5.66 km/s lengthwise and 3.07 in shear, from a bulk modulus of 125 GPa, a shear modulus of 60.7 GPa and a density of 6.43 g/cm³. Its acoustic impedance is 36.4 MRayl.", "The three waves' speeds in km/s are 5.97, 3.69 and 2.66 along a; 6.17, 3.69 and 2.89 along b; 5.10, 2.89 and 2.66 along c. Over all directions they range from 2.66 to 6.47.", "Debye temperature: 428 K, from a mean speed of 3.40 km/s, which is over the single crystal's directions and weights the slowest waves most.", "Cahill's model gives 1.02 W/(m K) at 300 K for the conductivity that its lattice would have as a glass, which is roughly the least that it could have.", "In optB86b-vdW it is a metal, whose electrons carry and scatter heat, so Slack's estimate is left out."]}, "run_times": {"this_calculation": ["The learned potential PET-OMat, finite-difference Hessian to precondition DFT's relaxation, 6 runs (13 atoms): 10 to 12 s each on 4 vCPUs (AMD EPYC), summing to 69 s.", "VASP, optB86b-vdW relaxation in a fixed cell for the elastic constants, 6 runs (13 atoms, 1,125 k-points, 3 steps): 24 to 44 min each on 16 vCPUs, summing to 3.5 h.", "Together these used 57 vCPU-hours."]}}